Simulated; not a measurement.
{"formula": "NaEuTiNbO6F", "space_group": "Imma", "property": "magnetic ground state among collinear orders", "method": {"name": "r²SCAN", "program": "dft", "known_error": "On compounds whose moments are Eu's in our tests, it told rightly whether a magnet has a net moment or is an antiferromagnet in 40 of 65, gave a net moment to 25 of the 51 antiferromagnets, and gave moments to all 6 that have no magnetic order. Its competing phases and elements may have used any of our builds. Put on one zero, their energies agreed within 0.13 meV per atom in nine of ten, but about one magnetic run in fifty ended in another state."}, "notes": ["The moments are spins alone, and a site's is that within a sphere whose radius is about 0.4 of its atom's shortest bond.", "A label such as O2 counts that element's sites, in the structure's order.", "r²SCAN puts Eu's filled 4f levels too high, which narrows the gap of a compound of divalent Eu or closes it, and its volume can be 5% too small. It also binds trivalent Eu too weakly, by about 0.6 eV for each Eu atom beyond its usual error, in our test against measurement.", "Beside the open 4f shell of trivalent Ce, Eu or Yb, the gap in r²SCAN usually opens at the 4f levels, and was 4 to 8 times too narrow in our tests on five oxides."], "caution": "Some of these results are doubtful; see the notes after them.", "structure": {"cell": {"a": 7.116, "b": 7.458, "c": 10.211}, "sites": [["Na", "4c", 0.25, 0.25, 0.25], ["Eu", "4a", 0, 0, 0], ["Ti", "4d", 0.25, 0.25, 0.75], ["Nb", "4b", 0, 0, 0.5], ["O", "4e", 0, 0.25, 0.4336], ["O", "4e", 0, 0.25, 0.8284], ["O", "16j", 0.2058, 0.0585, 0.6226], ["F", "4e", 0, 0.25, 0.1272]], "relaxed_in": "r²SCAN", "starting_structure": "a calculated one from the Materials Project"}, "values": {"magnetic_order": "ferromagnetic", "kind_of_order_is_decided_in_this_method": false, "net_moment_μB_per_formula_unit": 6.0, "magnetisation_T": 0.52, "site_moments_μB": {"Eu": 6.02, "O2": -0.07, "O3": -0.04}, "list_of_orders": [{"order": "parallel spins", "energy_meV_per_magnetic_atom": 0}, {"order": "spins opposed in none of the Eu–Eu pairs at 3.73 Å, all at 6.22 Å and none at 7.12 Å", "energy_meV_per_magnetic_atom": 0.1}, {"order": "spins opposed in none of the Eu–Eu pairs at 3.73 Å, half at 6.22 Å and all at 7.12 Å", "energy_meV_per_magnetic_atom": 0.1}, {"order": "spins opposed in half of the Eu–Eu pairs at 3.73 Å, half at 6.22 Å and none at 7.12 Å", "energy_meV_per_magnetic_atom": 0.3}, {"order": "spins opposed in all of the Eu–Eu pairs at 3.73 Å, none at 6.22 Å and none at 7.12 Å", "energy_meV_per_magnetic_atom": 0.5}]}, "ground_state": {"method": "r²SCAN", "program": "dft", "energy_above_hull_meV_per_atom": 22}, "notes_on_the_results": {"notes": ["By their coarse meshes of k-points, the list's energies can be several meV off.", "The lowest orders that were compared lie within 1 meV per magnetic atom of each other, so in this method the crystal would order only below about 10 K, if at all, unless other pairs of spins couple more strongly.", "Its Eu has a moment of about 6 μB, which marks it as trivalent, or nearly so. The real trivalent ion has no moment in its ground state, since its orbital moment, which is left out here, cancels its spin. r²SCAN also puts its one empty majority-spin 4f level at or just above the Fermi level, which closes any real gap or makes it far too narrow.", "The magnetic order is undecided, since the lowest states are too close to rank with confidence. One of them has opposed spins and no net moment, and the values are for another.", "This is the lowest state found from nine collinear starts. The list's distances and energies, per Eu, are from rougher runs with fewer k-points, on the structure relaxed from parallel spins. With the full k-points, and relaxed only where that promised a gain, the best other state lies 0.1 meV per Eu higher. The gap depends on the order: in r²SCAN and on the same k-points, another state, with opposed spins and no net moment, has a gap that is 0.08 eV wider. The list leaves out further states, from +0.5 up."]}}